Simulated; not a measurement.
{"formula": "Mg6GeO8", "space_group": "Fm-3m", "property": "band gap under pressure", "method": {"name": "r²SCAN, from cells of slightly less and more volume with the shape and atoms relaxed, at 0 K", "program": "dft", "known_error": "In our tests of r²SCAN on nine mostly stiff crystals without moments, the gap's dE/d ln V was on average 1.0 eV from the measured one and its dE/dP 7 meV per GPa, though a soft crystal's error per GPa can be many times that."}, "notes": ["The remaining notes are on the crystal's structure and ground state.", "The gap in r²SCAN is typically 20 to 30% too narrow, by our tests."], "values": {"gap_slope_with_pressure_meV_per_GPa": 44.2, "gap_slope_with_log_volume_eV": -6.69, "least_direct_gap_slope_with_log_volume_eV": -6.69, "hydrostatic_bulk_modulus_GPa": 151}, "structure": {"cell": {"a": 8.387}, "sites": [["Mg", "24d", 0, 0.25, 0.25], ["Ge", "4a", 0, 0, 0], ["O", "8c", 0.25, 0.25, 0.25], ["O", "24e", 0.2274, 0, 0]], "relaxed_in": "r²SCAN", "starting_structure": "a calculated one from the Alexandria database"}, "ground_state": {"method": "r²SCAN", "program": "dft", "energy_above_hull_meV_per_atom": 11, "band_gap_eV": 5.15, "magnetic_order": "none"}, "notes_on_the_results": {"notes": ["With 2% less and more volume (steps of 0.02 in ln V), and the shape and atoms relaxed, the pressure changes by +3.15 and −2.90 GPa, which is a bulk modulus of 151 GPa.", "The r²SCAN gap changes by +134 meV when squeezed and by −133 meV when stretched, so dE/d ln V is −6.69 eV and dE/dP is 44.2 meV per GPa.", "The gap stays direct, so the least direct gap has nearly the same slope."]}, "run_times": {"this_property": ["r²SCAN relaxation in a fixed cell, 3 runs (15 atoms, 7×7×7 k-mesh): from 3 s (1 step) to 8 s (3 steps) on 16 vCPUs (AMD EPYC), summing to 17 s.", "r²SCAN single point with band energies, 3 runs (15 atoms, 4×4×4 k-mesh, bands at 22 k-points): 4 to 7 s each on 4 vCPUs (AMD EPYC), summing to 15 s.", "Together these used 5.5 vCPU-minutes."]}}